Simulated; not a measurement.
{"formula": "Ca4PdAg3", "space_group": "Pmm2", "property": "relaxed structure and formation energy", "method": {"name": "r²SCAN", "program": "dft", "known_error": "On alloys and other crystals with few anions or none in our tests, it missed measured formation enthalpies by 0.05 eV per atom and volumes by 1.5% on average. Its competing phases and elements may have used any of our builds. Put on one zero, their energies agreed within 0.13 meV per atom in nine of ten, but about one magnetic run in fifty ended in another state."}, "notes": ["A learned potential took the relaxation's first steps, and DFT finished it. No distortion of lower symmetry was looked for, except any that an order of spins or orbitals brings, so the crystal may be unstable against one.", "The hull is built from a list of measured and predicted phases of these elements, in the same method. Most of those were relaxed by a learned potential and then loosely by DFT, which in a few left the potential's cell as it was.", "In our tests the cohesive energies of 22 transition metals missed by 0.4 eV per atom on average, and a compound carries its elements' errors in proportion.", "The states at the Fermi level are averaged over about 0.1 eV.", "A label such as Ca1 counts that element's sites, in the structure's order.", "The formation energy is relative to fcc Ca, fcc Pd (ferromagnetic in r²SCAN, unlike the real metal; the moments lower that metal by about 10 meV per Pd atom) and fcc Ag.", "Our list of phases has no other structure of this formula, so none was compared."], "values": {"formation_energy_eV_per_atom": -0.404, "energy_above_hull_meV_per_atom": 3, "cohesive_energy_eV_per_atom": 3.03, "band_gap_eV": 0.0, "states_at_fermi_level_per_eV_per_atom": 0.45, "unenhanced_sommerfeld_coefficient_mJ_per_K2_per_mol_of_atoms": 1.06, "density_g_per_cm3": 4.73, "volume_Å3_per_atom": 25.89, "magnetic_order": "none", "dimensions_of_bonding": 3, "is_polar": true, "nearest_neighbours_Å": {"Pd–Ag": 2.8, "Ag–Ag": 2.81, "Ca–Pd": 3.03, "Ca–Ag": 3.1}, "neighbours": {"Ca1": "1 Pd at 3.03 Å, 6 Ag (4 at 3.18 and 2 at 3.23 Å) and 4 Ca at 3.85 Å", "Ca2": "7 Ag (5 at 3.16 and 2 at 3.17 Å) and 8 Ca (4 at 3.96, 2 at 4.00 and 2 at 4.09 Å)", "Ca3": "2 Pd at 3.06 Å, 5 Ag (4 at 3.13 and 1 at 3.30 Å) and 6 Ca (2 at 3.75 and 4 at 3.96 Å)", "Ca4": "3 Ag (2 at 3.10 and 1 at 3.19 Å), 4 Pd at 3.14 Å and 6 Ca (2 at 3.75 and 4 at 3.85 Å)", "Pd": "2 Ag at 2.80 Å and 7 Ca (1 at 3.03, 2 at 3.06 and 4 at 3.14 Å)", "Ag1": "2 Pd at 2.80 Å (109° apart) and 7 Ca (2 at 3.10, 4 at 3.13 and 1 at 3.16 Å)", "Ag2 and Ag3": "2 Ag at 2.81 Å (109° apart) and 7 Ca at 3.16 to 3.30 Å"}, "lowest_mixture_of_other_formulas": [{"formula": "CaAg", "space_group": "Cmcm", "share_of_atoms": 0.5, "formation_energy_eV_per_atom": -0.306, "structure_is_from": "the Materials Project"}, {"formula": "Ca2PdAg", "space_group": "P2_1/m", "share_of_atoms": 0.5, "formation_energy_eV_per_atom": -0.508, "structure_is_from": "Alexandria"}], "energy_above_that_mixture_meV_per_atom": 3}, "structure": {"cell": {"a": 4.087, "b": 4.563, "c": 11.103}, "sites": [["Ca", "1a", 0, 0, 0], ["Ca", "1b", 0, 0.5, 0.2962], ["Ca", "1c", 0.5, 0, 0.5219], ["Ca", "1d", 0.5, 0.5, 0.7904], ["Pd", "1a", 0, 0, 0.7275], ["Ag", "1b", 0, 0.5, 0.5805], ["Ag", "1c", 0.5, 0, 0.2251], ["Ag", "1d", 0.5, 0.5, 0.078]], "relaxed_in": "r²SCAN", "before_relaxation": {"source": "a calculated one from the Alexandria database", "space_group": "Pmm2", "cell": {"a": 4.022, "b": 4.644, "c": 11.233}, "sites": [["Ca", "1a", 0, 0, 0], ["Ca", "1b", 0, 0.5, 0.2971], ["Ca", "1c", 0.5, 0, 0.5232], ["Ca", "1d", 0.5, 0.5, 0.7903], ["Pd", "1a", 0, 0, 0.73], ["Ag", "1b", 0, 0.5, 0.5783], ["Ag", "1c", 0.5, 0, 0.2281], ["Ag", "1d", 0.5, 0.5, 0.0765]]}}, "notes_on_the_results": {"notes": ["The relaxed crystal is itself among the listed phases, one from Alexandria.", "No lower state came from starting with parallel spins."]}, "run_times": {"relaxation_and_ground_state": ["The learned potential PET-MAD, first guess at the structure, which DFT may not use (8 atoms): 12 s on 4 vCPUs (AMD EPYC).", "r²SCAN single point, 5 runs (8 atoms): from 15 s (180 k-points, light settings) to 37 s (432 k-points) on 4 vCPUs (AMD EPYC), summing to 2.2 min.", "r²SCAN relaxation, 2 runs (8 atoms): 13 s (192 k-points, 4 steps) and 21 s (432 k-points, 5 steps) on 16 vCPUs (AMD EPYC).", "r²SCAN single point with band energies (8 atoms, 240 k-points, bands at 219 k-points): 15 s on 16 vCPUs (AMD EPYC).", "Together these used 23 vCPU-minutes."]}}